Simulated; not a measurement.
{"formula": "K3NaSn3Se8", "space_group": "P4/nbm", "property": "the gap in a hybrid that is tuned to an exact condition in this crystal", "method": {"name": "an optimally tuned hybrid, starting from the crystal as relaxed in r²SCAN+rVV10", "program": "Our DFT code; Quantum ESPRESSO 7.5 and the patched development version 8.0dev_s227 for the tuning; Wannier90 4.0.3", "run_in": "an optimally tuned hybrid with spin–orbit coupling", "in_general": "It is a PBE-based variant of Wing et al.'s hybrid (arXiv:2012.03278). Exact exchange has a share 1/ε∞ at long range. At short range it is tuned until removing an electron from a valence Wannier function costs its level's depth. Elements beyond Ni bring spin–orbit coupling. On 16 simple solids' measured cells, ours missed measured gaps by 0.13 eV on average, 0.4 at worst, allowing for omitted zero-point motion. Quantum ESPRESSO gives the energies, Wannier90 the function, pydefect the images' term and our DFT code the bands. Our own scripts find the share and the function's level and spread, and take spin–orbit coupling and off-mesh edges from a simpler hybrid.", "caveats": ["With r²SCAN's permittivity in place of a hybrid's, this version's gaps lay 0.1 eV under the published method's on average in 16 solids, and 0.3 eV under at most."]}, "notes": ["The crystal as relaxed in r²SCAN+rVV10 was calculated, with no atom moved, in a hybrid based on PBE whose share of exact exchange changes smoothly with the distance between electrons, from one value to another, and is half-way at 1.3 Å. That distance, set by a range parameter of 0.2 per bohr, is held fixed. Quantum ESPRESSO and Wannier90 tuned the share, and our DFT code gave the bands."], "structure": {"origin_choice": 2, "cell": {"a": 8.1, "c": 13.712}, "sites": [["K", "2a", 0.25, 0.25, 0], ["K", "4g", 0.25, 0.25, 0.2743], ["Na", "2c", 0.75, 0.25, 0], ["Sn", "2d", 0.75, 0.25, 0.5], ["Sn", "4h", 0.75, 0.25, 0.2445], ["Se", "8m", 0.0671, 0.9329, 0.145], ["Se", "8m", 0.0837, 0.9163, 0.6232]], "relaxed_in": "r²SCAN+rVV10", "starting_structure": "a measured one from the Crystallography Open Database"}, "values": {"band_gap_by_the_optimally_tuned_hybrid_in_eV": 3.02, "excess_of_the_least_direct_gap_over_the_band_gap_by_the_optimally_tuned_hybrid_in_eV": 0, "tuned_share_of_exact_exchange_at_short_range_in_%": 37.1, "spread_of_the_Wannier_function_that_it's_tuned_on_in_Å²": 2.28}, "notes_on_the_results": {"notes": ["At long range the share is 19.2%, the inverse of the electronic permittivity, which by perturbation theory in r²SCAN is 5.22, the mean of the principal values 4.92, 4.92 and 5.82.", "The share at short range was tuned on a Wannier function of the topmost isolated valence bands (21 per formula unit). Of the functions nearest to Se, which make up 93% of the levels near the valence top, it had the highest mean level in a first trial. Its centre is at Se, and its spread is 2.28 Å².", "In exact theory, taking an electron out of the highest filled level costs just that level's depth. A solid's bands are too spread out to show whether a hybrid obeys this, so it is asked of the function. In a cell of 60 atoms, with 0.32 eV added for the hole's periodic images, taking the electron out cost 0.17 eV more than the depth at a share of 28%, and 0.02 eV more than the depth at a share of 36%. A straight line through those gives the tuned share, 37.1%. An error of a tenth in the images' term would move that by 1.7 points.", "Band gap in the tuned hybrid, with spin–orbit coupling: 3.02 eV, direct, at Γ. Without the coupling the band gap is 3.14 eV. The change that the coupling makes was found on a coarser k-mesh."]}, "run_times": {"this_calculation": ["Our DFT code, r²SCAN DFPT permittivity and Born charges with their ground state (30 atoms, 16 k-points, further k-points of its own for the field's response): 78 s on 16 vCPUs (Intel Xeon).", "pydefect, image-charge correction: 3 s on 4 vCPUs (AMD EPYC).", "Our DFT code, PBE-based global hybrid single point with band energies (30 atoms, 18 k-points, bands at 5 k-points): 9.4 min on 32 vCPUs (Intel Xeon).", "Our DFT code, PBE-based global hybrid single point with band energies (30 atoms, 4 k-points, bands at 4 k-points): 5.3 min on 16 vCPUs (Intel Xeon).", "Our DFT code, range-separated hybrid single point (30 atoms, 18 k-points): 4.3 min on 32 vCPUs (Intel Xeon).", "Our DFT code, range-separated hybrid single point (30 atoms, 4 k-points): 2.4 min on 16 vCPUs (AMD EPYC).", "Our DFT code, r²SCAN+SOC single point with band energies (30 atoms, 8 k-points, with a search for the band edges over many further k-points): 52 s on 16 vCPUs (Intel Xeon).", "Our DFT code, PBE-based global hybrid+SOC single point with band energies (30 atoms, 4 k-points, bands at 1 k-point): 12 min on 32 vCPUs (AMD EPYC)."]}}